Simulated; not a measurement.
{"title": "NH₃ breaking the Ge–Ge chain bond of (*Ge)(*GeH)₂GeH, on Ge(110), with one H on each top Ge atom", "sort": "cleavage of a chain bond", "process": "chemical etching, by neutral molecules or atoms in a vacuum, with no ions, light or solvent", "equation": "(*Ge)(*GeH)₂GeH + NH₃(g) → (*Ge)(*GeH)GeH(NH₂) + *GeH₂", "notation": "A star marks an atom that is bound to the rest of the solid, a dot a dangling bond, and (g) one molecule or atom in the gas.", "surface": "Ge(110), with one H on each top Ge atom.", "molecules": ["NH₃, ammonia"], "series": [{"series": "A molecule breaks one of a surface atom's bonds (the proton's relay: none; the surface: Ge(110), with one H on each top Ge atom; the site: 1; the bond: to *GeH (a chain bond); the atom's end groups: H; the atom's bonds to the solid: 3)", "what_changes": "the etchant", "here": "NH₃"}, {"series": "A molecule breaks one of a surface atom's bonds (the etchant: NH₃; the proton's relay: none; the surface: Ge(110), with one H on each top Ge atom; the site: 1; the atom's end groups: H; the atom's bonds to the solid: 3; the kind of bond: one to the solid)", "what_changes": "the bond", "here": "to *GeH (a chain bond)"}, {"series": "A molecule breaks one of a surface atom's bonds (the etchant: NH₃; the proton's relay: none; the atom's end groups: H; the atom's bonds to the solid: 3; the kind of bond: one to the solid)", "what_changes": "the surface and its site, and where an atom has unlike bonds the one that breaks", "here": "Ge(110), with one H on each top Ge atom; site 1; (*Ge)(*GeH)₂GeH; bond to *GeH (a chain bond)"}], "method": {"slab": "The slab was cut from the bulk crystal, with 5 atomic layers and an H-capped back. The lowest layer and its H are held. For this record DFT relaxed all but the 24 held atoms of the slab's 84 (Ge₆₀H₂₄), in a periodic cell of 12.00 by 11.31 Å at 90° (1.36 nm²) that is 25 Å high. The cell's sides and the held atoms' places were set beforehand, with our DFT code, another plane-wave PAW code.", "dft": "Plane-wave PAW DFT in VASP 6.6.1, with a cutoff of 500 eV, a 2×2 mesh of k-points shifted from Γ by 0.5 and 0.5 of a step, Gaussian smearing of 0.01 eV and a dipole correction. Each gas is one molecule in a box, at the same cutoff. The PAW datasets are VASP's Ge_GW, Ge_d, H_GW and N_GW_new, whose projectors are applied in real space on slabs. Of an element's two, the one with the d shell as valence is for its atoms in the bonds that the search named, those that leave, those bound to N, O or F before the step, and a gas's. Structures were converged on r²SCAN+rVV10's own forces, to 0.03 eV/Å unless a doubt says otherwise, by our optimiser, in which a learned potential only chooses the next point. Each energy is then a single point from a fresh start, with its total moment held at a whole number. Where a closed shell on a slab had orbitals that polarise easily, or a narrow gap, a start with opposed moments was tried too, and a triplet if that won, if the gap was narrow or, in r²SCAN+rVV10, if one atom had filled and empty levels close together. A molecule with a small gap was tried at other total moments. Other methods began from r²SCAN+rVV10's moments, and on a slab kept an open shell's total. The lowest state is given, and that search can miss a lower one. The values in HSE06-D3(BJ), rev-vdW-DF2 and RPBE are such single points on r²SCAN+rVV10's structures, and not those methods' own minima or saddles. RPBE has no dispersion term, so can put a state that dispersion binds, as it does a large adsorbed molecule, far too high. Short launches in RPBE start each run, seed its spins, and print the charges of r²SCAN+rVV10's orbitals, which they then hold still. Their energies and forces, of which VASP can warn, aren't used. HSE06's exact exchange is on VASP's coarser grid (PRECFOCK = Fast), which by an estimate puts about 1% of such cases off by 0.02 to 0.05 eV, or over 10% of a small value.", "search": "Paths were searched with the potential PET-MAD (PET-MAD-S 1.6, learned from r²SCAN without spin), with D3(BJ) added. From 2 choices of reacting atoms it relaxed 104 poses with the bonds half made, tried to climb from 10 of them to saddles, and drove the bonds from 10 other starts, and found 8 paths, repeats included. 2 of the lowest paths were then tried in DFT. The record gives one that runs downhill from the gas if there is one, and otherwise the lowest, preferring those without side reactions. Each saddle has a negative curvature in DFT, and was followed down on both sides. A lower path, or another reaction altogether, may exist. Any barrier between the gas and the path's start wasn't searched for in DFT. Beside those counts, a second search from 26 new starts, with another learned potential, offered DFT one further path. The path that is given came from it. The lowest product was also sought by a second search, from new starts.", "clusters": "A value “on a cluster” is the slab's in HSE06-D3(BJ), plus the named method's less HSE06-D3(BJ)'s on H17Ge6N, which is cut from each structure around the reacting atoms, with H on its 10 cut bonds. A gas is its own cluster. Those runs are PySCF's, all-electron and scalar-relativistic (X2C), with density fitting and no counterpoise correction. The functionals are in x2c-TZVPPall with added diffuse functions, and the VV10 and rVV10 terms are evaluated on densities that were converged without them. Whatever the cluster leaves out, such as most of a molecule's binding by dispersion, stays the hybrid's. As a test of the cut, the change from r²SCAN+rVV10 to HSE06-D3(BJ) in the barrier differs by 0.01 eV between cluster and slab, or 1% of that value. In six steps of deposition, ωB97M-V's values on a cluster lay a mean 0.07 eV (6%) from its values on the whole slab in our DFT code, mostly binding more, and 0.19 eV (25%) for one adsorption.", "zero_point_terms": "They are harmonic, from the vibrations of 14 atoms at and around the reacting bonds, with all the others held. DFT's are from central differences of 0.03 Å, which soften the turning of an X–H, so that a free H₂'s or HF's reads up to about 200i cm⁻¹. "}, "known_errors": ["Where 17 saddles from the same search were set against experiments, mostly for small molecules on silicon and metals, r²SCAN+rVV10's energy from the gas was off by 0.38 eV on average (70% of their mean size), and too low in 16. Against seven measured activation energies of eliminations from silanes, halodisilanes and germanes in the gas, r²SCAN+rVV10 with zero-point terms was off by 0.18 eV on average (8%), and missed our mark on the changes between like reactions (0.28 eV off, or about 100% of their mean size). On those molecules ωB97M-V (7%) and CCSD(T) (5%) met our marks. The highest step of one atom's removal didn't predict the measured activation energies of eight whole etches of Si and SiO₂, and missed our mark. Three of those, all by halogens or their atoms, had a stage for which no path to a stable product was found, and the other five were off by 0.8 eV on average (about 80%). These checks, and any counts of repeated searches, are from calculations in our DFT code, another code. The quickest 26 of 28 steps that were searched afresh in both codes had the same sort of outcome, though in one a search found only a part of the path. Their r²SCAN+rVV10 barriers and other energies differed by a mean 0.018 eV (under 2%), and by at most 0.05 eV but for two reaction energies (0.13 and 0.28 eV), whose searches probably found different products. The other 2 weren't compared.", "In a random 44 steps with a whole barrier, a harder search from another seed moved that by a mean 0.04 eV (3%), and lowered no highest saddle by over 0.05 eV, but in two it found only a barrier 0.3 or 0.5 eV (5 or 48%) higher. Of eight with a partial or stray path, it lowered one by 1.05 eV (75% of those barriers' mean). Of 11 with no barrier, it gave a saddle in one. ", "Energies are electronic ones, extrapolated to no smearing, with no zero-point, thermal or entropy terms and no spin–orbit coupling. They hold for this slab and coverage, and the slab's size wasn't varied for this case."], "reacting_bonds": {"mechanism_searched": "The reacting Ge atom gains NH₂, and the Ge atom from which it parts gains H.", "site_and_mechanism": "directly", "bonds_to_form": ["Ge49–N85", "Ge55–H86"], "bonds_to_break": ["N85–H86", "Ge49–Ge55"]}, "outcome": "One saddle was found on the path.", "values": [{"quantity": "barrier", "definition": "The energy of the saddle less that of the path's start.", "eV": {"r²SCAN+rVV10": 1.89, "HSE06-D3(BJ)": 1.96, "rev-vdW-DF2": 1.86, "RPBE": 2.23, "ωB97M-V on a cluster": 2.05}, "agreement": "The slab's 3 methods with dispersion span 0.10 eV, or 5% of r²SCAN+rVV10's value.", "zero_point_term_to_add_eV": {"r²SCAN+rVV10": -0.1}}, {"quantity": "saddle's energy from the gas", "definition": "The energy of the saddle less that of the reactants apart. It's negative where the saddle lies below the gas's level.", "eV": {"r²SCAN+rVV10": 1.72, "HSE06-D3(BJ)": 1.8, "rev-vdW-DF2": 1.69, "RPBE": 2.28, "ωB97M-V on a cluster": 1.88}, "agreement": "The slab's 3 methods with dispersion agree on the sign, and span 0.11 eV, or 6% of r²SCAN+rVV10's value. RPBE, without dispersion, has the same sign as r²SCAN+rVV10.", "zero_point_term_to_add_eV": {"r²SCAN+rVV10": -0.07}}, {"quantity": "reverse barrier", "definition": "The energy of the saddle less that of the path's end.", "eV": {"r²SCAN+rVV10": 0.53, "HSE06-D3(BJ)": 0.56, "rev-vdW-DF2": 0.47, "RPBE": 0.53, "ωB97M-V on a cluster": 0.72}, "agreement": "The slab's 3 methods with dispersion span 0.09 eV, or 17% of r²SCAN+rVV10's value.", "zero_point_term_to_add_eV": {"r²SCAN+rVV10": -0.06}}, {"quantity": "largest rise", "definition": "Each method's own largest rise from one state to a later one, between the reactants and the products, among the states that it calculated. In r²SCAN+rVV10 it's from the path's start to the saddle.", "eV": {"r²SCAN+rVV10": 1.89, "HSE06-D3(BJ)": 1.96, "rev-vdW-DF2": 1.86, "RPBE": 2.28, "ωB97M-V on a cluster": 2.05}, "agreement": "The slab's 3 methods with dispersion span 0.10 eV, or 5% of r²SCAN+rVV10's value.", "zero_point_term_to_add_eV": {"r²SCAN+rVV10": -0.1}}, {"quantity": "adsorption energy", "definition": "The energy of the path's start less that of the reactants apart. It's negative where the gas binds, before it reacts. Only places near the reacting sites were searched.", "eV": {"r²SCAN+rVV10": -0.16, "HSE06-D3(BJ)": -0.16, "rev-vdW-DF2": -0.16, "RPBE": 0.05, "ωB97M-V on a cluster": -0.17}, "agreement": "The slab's 3 methods with dispersion agree on the sign, and span 0.00 eV, or 0% of r²SCAN+rVV10's value. RPBE, without dispersion, has the opposite sign to r²SCAN+rVV10.", "zero_point_term_to_add_eV": {"r²SCAN+rVV10": 0.04}}, {"quantity": "reaction energy", "definition": "The energy of the path's end less that of the reactants apart. It's negative where the step releases energy. The product is the minimum in which this path ends, and may not be the lowest.", "eV": {"r²SCAN+rVV10": 1.2, "HSE06-D3(BJ)": 1.23, "rev-vdW-DF2": 1.22, "RPBE": 1.76, "ωB97M-V on a cluster": 1.16}, "agreement": "The slab's 3 methods with dispersion agree on the sign, and span 0.03 eV, or 3% of r²SCAN+rVV10's value. RPBE, without dispersion, has the same sign as r²SCAN+rVV10.", "zero_point_term_to_add_eV": {"r²SCAN+rVV10": -0.01}}], "rate_constants": {"about": "log₁₀ of rates in s⁻¹ over one saddle at one site, by harmonic transition-state theory. Each takes its method's energies, and r²SCAN+rVV10's quantum vibrations of the atoms that the zero-point terms cover, with those under 50 cm⁻¹ raised to that. The spread is that of the methods with dispersion. It isn't the whole error, since tunnelling, other paths, anharmonic motion and the other atoms' entropy are left out. None is given where a barrier is too low for the theory, or from a molecule that the method binds by under 3kT. They haven't been checked against measurements, and aren't rates of growth or etching.", "tables": [{"of": "From the gas over the saddle. It's for a free site and an ideal gas at 1 Torr, and holds while adsorbed molecules mostly desorb again. None is given where they would mostly fill the site.", "rates": [{"celsius": 25, "log10_per_second": {"r²SCAN+rVV10": -25.6, "HSE06-D3(BJ)": -26.8, "rev-vdW-DF2": -25.1, "RPBE": -35.0, "ωB97M-V on a cluster": -28.2}, "spread_in_decades": 3.1}, {"celsius": 250, "log10_per_second": {"r²SCAN+rVV10": -13.6, "HSE06-D3(BJ)": -14.3, "rev-vdW-DF2": -13.3, "RPBE": -19.0, "ωB97M-V on a cluster": -15.1}, "spread_in_decades": 1.8}, {"celsius": 600, "log10_per_second": {"r²SCAN+rVV10": -7.1, "HSE06-D3(BJ)": -7.5, "rev-vdW-DF2": -6.9, "RPBE": -10.3, "ωB97M-V on a cluster": -8.0}, "spread_in_decades": 1.1}]}, {"of": "From the path's start over the saddle. The molecule can desorb instead, so this doesn't rank gases by how readily they react.", "rates": [{"celsius": 25, "log10_per_second": {"r²SCAN+rVV10": -19.2, "HSE06-D3(BJ)": -20.4, "rev-vdW-DF2": -18.6, "RPBE": null, "ωB97M-V on a cluster": -22.0}, "spread_in_decades": 3.4}]}, {"of": "Backwards from the path's end over the saddle.", "rates": [{"celsius": 25, "log10_per_second": {"r²SCAN+rVV10": 4.6, "HSE06-D3(BJ)": 3.9, "rev-vdW-DF2": 5.4, "RPBE": 4.6, "ωB97M-V on a cluster": 1.3}, "spread_in_decades": 4.1}, {"celsius": 250, "log10_per_second": {"r²SCAN+rVV10": 8.0, "HSE06-D3(BJ)": 7.7, "rev-vdW-DF2": 8.5, "RPBE": 8.0, "ωB97M-V on a cluster": 6.2}, "spread_in_decades": 2.3}, {"celsius": 600, "log10_per_second": {"r²SCAN+rVV10": 9.9, "HSE06-D3(BJ)": 9.6, "rev-vdW-DF2": 10.2, "RPBE": 9.9, "ωB97M-V on a cluster": 8.7}, "spread_in_decades": 1.5}]}]}, "notes": ["A separate search over sites and conformers found no product of this equation alone that lies more than 0.05 eV below this path's."], "states": {"about": "All of these are r²SCAN+rVV10's, unless a key names another method. An atom's number is its place in the cell, and a bonded neighbour is any atom within about 1.3 times the sum of the covalent radii, which at a saddle can be a mere contact. Energies count from the surface before the step, with any arriving gas far away. An imaginary wavenumber is from DFT's curvature along a direction that the optimiser's model gave, so its size is roughly a lower limit. Stiff vibrations are the harmonic ones above 1300 cm⁻¹, of the atoms around the reacting bonds alone. A slab's gap and edges are those of the whole thin slab at its k-points, surface states and underside included, so they aren't the material's own. Those points omit Γ, so they can overstate even the slab's gap, and serve only to compare states. Where a molecule has no bound empty level, its LUMO is a state of its box. The dipole is the whole cell's, and is positive where its positive end is on top. Bader's charges are left out where their basins were doubtful, and on a slab with covalent bonds between like atoms, where their signs can mislead. Hirshfeld's are on another scale, and are usually several times smaller. ", "in_order": [{"state": "the surface before the step", "is": "a minimum", "lengths_Å": {"Ge49–Ge55": 2.43}, "stiff_vibrations_per_cm": [2039, 2039, 2044, 2064], "bonded_neighbours_Å": {"Ge49": "H73 1.54, Ge55 2.43, Ge57 2.43, Ge45 2.44", "Ge55": "H79 1.54, Ge49 2.43, Ge53 2.43, Ge38 2.44"}, "hirshfeld_charges_e": {"Ge49": 0.06, "Ge55": 0.06}, "gap_eV": {"r²SCAN+rVV10": 2.13, "HSE06-D3(BJ)": 2.47}, "band_edges_from_the_vacuum_eV": {"r²SCAN+rVV10": {"highest_filled": -4.97, "lowest_empty": -2.84}, "HSE06-D3(BJ)": {"highest_filled": -5.13, "lowest_empty": -2.66}}, "dipole_e_Å": 0.0}, {"state": "the arriving gas", "is": "a molecule of NH₃", "lengths_Å": {"N85–H86": 1.01}, "stiff_vibrations_per_cm": [1663, 1665, 3449, 3570, 3574], "bonded_neighbours_Å": {"N85": "H87 1.01, H86 1.01, H88 1.01", "H86": "N85 1.01"}, "hirshfeld_charges_e": {"N85": -0.3, "H86": 0.1}, "homo_lumo_gap_eV": {"r²SCAN+rVV10": 6.21, "HSE06-D3(BJ)": 6.75}}, {"state": "the path's start", "is": "a minimum", "energy_eV": -0.16, "lengths_Å": {"Ge49–N85": 3.66, "Ge55–H86": 4.05, "N85–H86": 1.01, "Ge49–Ge55": 2.43}, "bonded_neighbours_Å": {"Ge49": "H73 1.54, Ge55 2.43, Ge57 2.43, Ge45 2.44", "Ge55": "H79 1.54, Ge49 2.43, Ge53 2.43, Ge38 2.46", "N85": "H88 1.01, H86 1.01, H87 1.02", "H86": "N85 1.01"}, "hirshfeld_charges_e": {"Ge49": 0.06, "Ge55": 0.07, "N85": -0.27, "H86": 0.11}, "gap_eV": {"r²SCAN+rVV10": 2.13, "HSE06-D3(BJ)": 2.47}, "dipole_e_Å": 0.26}, {"state": "the saddle", "is": "a saddle", "energy_eV": 1.72, "lengths_Å": {"Ge49–N85": 1.92, "Ge55–H86": 1.69, "N85–H86": 1.44, "Ge49–Ge55": 3.64}, "angles_deg": {"H86–N85–Ge49": 94, "Ge55–Ge49–N85": 57, "N85–H86–Ge55": 154, "Ge49–Ge55–H86": 36}, "imaginary_wavenumber_per_cm": 864, "stiff_vibrations_per_cm": [1544, 2018, 2022, 2047, 2086, 3427, 3525], "bonded_neighbours_Å": {"Ge49": "H73 1.54, N85 1.92, Ge57 2.42, Ge45 2.44", "Ge55": "H79 1.55, H86 1.69, Ge38 2.43, Ge53 2.44", "N85": "H88 1.02, H87 1.02, Ge49 1.92", "H86": "Ge55 1.69"}, "hirshfeld_charges_e": {"Ge49": 0.18, "Ge55": 0.02, "N85": -0.21, "H86": 0.0}, "gap_eV": {"r²SCAN+rVV10": 2.08, "HSE06-D3(BJ)": 2.43}, "dipole_e_Å": 0.21}, {"state": "the path's end", "is": "a minimum", "energy_eV": 1.2, "lengths_Å": {"Ge49–N85": 1.85, "Ge55–H86": 1.53, "N85–H86": 2.48, "Ge49–Ge55": 3.71}, "stiff_vibrations_per_cm": [1548, 2052, 2053, 2078, 2084, 2117, 3478, 3572], "bonded_neighbours_Å": {"Ge49": "H73 1.54, N85 1.85, Ge57 2.44, Ge45 2.47", "Ge55": "H86 1.53, H79 1.54, Ge38 2.41, Ge53 2.43", "N85": "H87 1.01, H88 1.02, Ge49 1.85", "H86": "Ge55 1.53"}, "hirshfeld_charges_e": {"Ge49": 0.19, "Ge55": 0.1, "N85": -0.3, "H86": -0.06}, "gap_eV": {"r²SCAN+rVV10": 2.09, "HSE06-D3(BJ)": 2.44}, "dipole_e_Å": -0.07}]}, "structures": {"about": "Positions in Å of the reacting groups and the atoms that hold them, with the vacuum along +z. The minima and saddles are r²SCAN+rVV10's. The slab is periodic in its plane, so two bonded atoms may be printed a cell apart.", "the path's start": "Ge38 4.00 4.20 13.27; Ge45 6.00 0.01 13.23; Ge49 6.01 1.42 15.21; Ge53 1.99 1.42 15.23; Ge55 4.01 2.79 15.27; Ge57 8.00 2.82 15.20; H73 6.09 0.48 16.43; H79 4.01 3.73 16.48; N85 4.04 1.15 18.28; H86 3.30 1.27 18.96; H87 3.97 0.20 17.94; H88 4.92 1.21 18.79", "the saddle": "Ge38 3.98 4.24 13.26; Ge45 5.99 -0.08 13.23; Ge49 6.65 0.89 15.37; Ge53 2.06 1.52 15.18; Ge55 3.83 3.18 15.45; Ge57 8.04 2.85 15.21; H73 7.64 -0.14 15.93; H79 3.00 4.26 16.20; N85 5.42 0.99 16.85; H86 4.83 2.23 16.41; H87 4.69 0.29 16.81; H88 5.91 0.90 17.74", "the path's end": "Ge38 3.95 4.31 13.17; Ge45 6.00 -0.03 13.28; Ge49 6.58 0.88 15.51; Ge53 2.05 1.45 15.20; Ge55 3.71 3.22 15.31; Ge57 8.01 2.84 15.27; H73 7.67 -0.13 15.92; H79 3.10 4.25 16.27; N85 5.47 0.71 16.98; H86 5.09 2.90 15.88; H87 4.50 0.93 16.83; H88 5.53 -0.24 17.34"}, "run_times": ["search for the step's paths with the learned potential PET-MAD and D3(BJ) (88 atoms): 680 s on 16 vCPUs (Intel Xeon).", "starts for a second search with the learned potential PET-MAD and D3(BJ) (88 atoms): 220 s on 8 vCPUs (AMD EPYC).", "searches for saddles and their ends with a learned potential, and not DFT (88 atoms): 17 s on one shared H100.", "single points on a second search's paths with the learned potential PET-MAD and D3(BJ) (88 atoms): 33 s on 4 vCPUs (AMD EPYC).", "search for the lowest product with the learned potential PET-MAD and D3(BJ) (88 atoms): 230 s on 16 vCPUs (Intel Xeon).", "first guesses at the step's saddles with the learned potential PET-MAD and D3(BJ) (88 atoms): 163 s on 16 vCPUs (Intel Xeon).", "relaxations with a learned potential, and not DFT (88 atoms): 55 s on one shared H100.", "checks of the proposed structures with the learned potential PET-MAD and D3(BJ) (88 atoms): 12 s on 8 vCPUs (Intel Xeon).", "single points of a molecule or a capped cluster in HSE06-D3(BJ), ωB97M-V, r²SCAN+rVV10, in a triple-zeta basis, in PySCF, 4 runs (20 to 24 atoms): 185 to 207 s each on 16 vCPUs (AMD EPYC, Intel Xeon).", "single points of a molecule or a capped cluster in HSE06-D3(BJ), ωB97M-V, r²SCAN+rVV10, in a triple-zeta basis, in PySCF (4 atoms): 16 s on 8 vCPUs (AMD EPYC)."]}